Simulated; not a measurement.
{"material": "amorphous SiO₂/largely crystalline HfO₂ with an oxide layer of 75% Tl and 25% Lu", "family": "dipole layers between amorphous silica and largely crystalline hafnia", "design": {"dopant": "Tl", "codopant": "Lu", "share": 25}, "added_cations_1e14_per_cm2": {"Lu": 1.81, "Tl": 5.44}, "method": "Learned potentials made this structure. NEP89 quenched the two films, and PET-MAD relaxed them, and then, with every mass set to 25 u, melted the middle of the stack at 5000 K, held it at 3200 K for 4.5 ps, cooled it to 1400 K in 9 ps and then to 100 K, and relaxed it. r²SCAN at 500 eV (PAW, Γ point, dipole correction) then relaxed it for up to 12 steps, towards 0.12 eV/Å. Atoms tagged 0 stayed where the potentials put them, and those tagged 2 moved as one body. The undoped stacks' and crystalline oxides' values were calculated beforehand in the DFT code, with the same PAW files. A threshold shift is the vacuum step of a blank, which is the same stack with a layer of HfO₂, less this stack's.", "check_against_measurements": "This method missed its check: for six elements, differences between mean shifts were 0.32 V off, where 0.25 was allowed and predicting no change gives 0.44. That supports a large change's direction, and not its size. The other quantities are unchecked. No measured shift was compared for Lu. No measured shift was compared for Tl.", "limits": "There is no silicon channel, gate metal or fixed charge, and the layer was put at the interface by hand. The potentials have no explicit long-range electrostatics. PET-MAD's energies favour large dipoles more than r²SCAN's do, so it probably exaggerates differences between layers. The slab's free faces can set its gap. The melt's height is fixed by an assumed volume for each oxide, which the added thickness mostly repeats.", "note": "This is one small glass. Its step scatters from glass to glass by 0.6 to 1.2 V, depending on the layer, so only the mean of many is a prediction. A state's shares are as the DFT code divides it among the atoms, and another division would give other shares.", "zero_of_the_shifts": "The blank only adds HfO₂ to HfO₂, which should shift nothing, yet its vacuum step lies 0.26 ± 0.05 V from that of the stack with no layer, for an unknown cause. So the zero of these shifts is unsure by about that much, and those from the blank were mostly more negative than the measured ones.", "threshold_shift_of_all_cells_V": {"mean": -0.872, "standard_error": 0.071, "cells": 125, "mean_from_the_stack_with_no_layer": -0.607}, "r2SCAN": {"vacuum_step_hafnia_less_silica_eV": -1.515, "slab_gap_eV": 3.491, "highest_filled_state_shares": {"O": 0.59, "Si": 0.0, "Hf": 0.03, "Tl": 0.37, "Lu": 0.01}, "lowest_empty_state_shares": {"O": 0.4, "Si": 0.0, "Hf": 0.17, "Tl": 0.37, "Lu": 0.06}, "threshold_shift_V": -0.187, "largest_force_left_eV_per_angstrom": 0.103, "dopants": {"Lu": {"effective_coordination_number": 4.3, "oxygen_bond_angstrom": 2.215, "share_of_its_oxygens_on_Si": 0.3, "share_of_its_oxygens_on_Hf": 0.7}, "Tl": {"effective_coordination_number": 4.42, "oxygen_bond_angstrom": 2.73, "share_of_its_oxygens_on_Si": 0.56, "share_of_its_oxygens_on_Hf": 0.6}}, "Si_O_Si_bridges": 44, "oxygens_on_one_Si": 9, "O_O_bonds": 0}, "structure_from_the_learned_potentials": {"cell_angstrom": [10.5, 10.5, 29.0], "elements": "O O O O O Si Si Si Si O Si Si O O O O O O O O Si Si O O Si Si O O O O Si O O Si Si O O Si O O Si Si Si Si O Si O O O O O O Si Si O O O Si O O O O O Si O O O O O Si O O Hf O Hf Hf Hf Hf O O O O O O O O O O O Hf O O O O O O O O O O O O O O Hf Hf Hf O O O O O Hf Hf Hf O O O O O Hf Hf Hf Hf Hf Hf O Hf O Hf Hf O O O O O Hf Hf O O Hf O O O Tl O O Tl O Tl Lu Tl Lu O O Tl O Tl", "tags": "01101001111001001110010101100011110000111111101110000111000000000011100122111121112121122122212112121221121221212121121212212222112211112122211211111111111111", "positions_angstrom": [[1.5, 6.109, 8.58], [0.239, 2.367, 11.332], [0.814, 10.269, 11.479], [9.453, 1.032, 5.254], [0.233, 7.681, 12.042], [4.208, 8.184, 6.259], [9.647, 2.476, 6.048], [6.569, 6.278, 16.331], [1.226, 8.705, 11.263], [4.516, 10.091, 11.2], [6.782, 4.35, 9.42], [3.072, 6.487, 8.447], [7.533, 4.379, 7.95], [0.064, 3.789, 13.499], [8.498, 3.562, 5.635], [2.8, 2.696, 7.573], [1.934, 1.337, 9.708], [0.642, 5.088, 11.358], [5.249, 7.606, 11.709], [9.347, 2.106, 7.612], [7.524, 4.675, 6.363], [10.043, 6.275, 11.486], [7.769, 8.031, 7.692], [2.475, 3.418, 12.152], [6.704, 9.218, 7.722], [0.297, 7.129, 8.898], [7.618, 6.289, 15.104], [3.265, 4.152, 5.488], [8.193, 6.123, 5.979], [9.105, 8.671, 5.452], [0.853, 3.661, 12.1], [5.058, 2.59, 12.016], [9.632, 0.638, 9.679], [6.502, 2.521, 11.08], [9.963, 10.041, 5.765], [0.976, 9.902, 5.245], [5.645, 8.907, 6.537], [2.952, 1.328, 8.437], [6.549, 0.998, 10.409], [4.066, 3.765, 14.114], [4.96, 6.261, 10.811], [4.256, 8.817, 12.197], [0.516, 1.04, 10.47], [4.039, 3.749, 12.502], [9.661, 6.598, 9.926], [2.338, 2.895, 6.016], [7.677, 3.716, 10.656], [3.665, 6.63, 9.932], [6.225, 5.848, 9.884], [3.351, 7.867, 7.612], [0.69, 3.065, 5.884], [9.98, 10.101, 7.387], [4.397, 5.188, 6.126], [5.358, 0.066, 9.878], [5.952, 9.221, 9.171], [4.533, 5.161, 11.908], [5.934, 4.643, 5.923], [2.359, 10.478, 5.861], [3.961, 5.355, 7.695], [3.424, 9.337, 5.439], [2.252, 0.192, 7.493], [2.692, 1.472, 5.266], [4.458, 0.77, 8.701], [8.807, 7.499, 6.585], [10.143, 7.243, 7.448], [4.354, 6.725, 5.512], [1.043, 8.389, 9.665], [8.808, 6.01, 12.45], [5.623, 3.253, 9.661], [9.003, 0.622, 8.169], [7.481, 0.161, 7.739], [2.678, 8.472, 11.963], [3.921, 5.012, 23.326], [5.071, 3.261, 23.751], [6.454, 8.716, 18.805], [5.976, 1.51, 19.078], [8.339, 2.968, 16.961], [10.41, 1.544, 19.512], [10.321, 3.27, 23.754], [0.144, 10.238, 20.238], [6.246, 6.765, 19.968], [9.142, 3.874, 18.938], [2.629, 3.268, 23.701], [5.236, 5.375, 16.082], [5.391, 5.012, 21.937], [7.156, 9.924, 14.667], [8.977, 1.42, 18.178], [5.39, 8.514, 21.934], [10.317, 10.269, 23.749], [5.084, 3.328, 15.774], [7.875, 10.268, 23.7], [7.917, 8.517, 21.743], [5.392, 1.515, 21.932], [7.458, 2.11, 12.486], [2.626, 10.265, 23.697], [7.028, 3.39, 15.007], [6.364, 2.654, 17.423], [2.67, 1.52, 21.742], [6.111, 7.829, 16.762], [2.668, 8.519, 21.737], [1.313, 4.582, 17.909], [5.068, 10.264, 23.747], [5.066, 6.762, 23.749], [1.339, 6.751, 20.086], [5.403, 9.722, 15.679], [1.256, 10.27, 22.224], [2.868, 9.992, 18.242], [7.919, 5.016, 21.745], [10.317, 6.766, 23.751], [1.508, 1.262, 18.388], [7.874, 6.77, 23.7], [4.173, 8.536, 18.965], [6.509, 3.264, 22.225], [7.55, 5.107, 19.56], [1.259, 3.27, 22.226], [1.21, 8.833, 18.297], [6.449, 10.289, 20.075], [7.921, 1.52, 21.744], [8.485, 8.712, 18.662], [7.878, 3.268, 23.702], [2.793, 3.187, 18.573], [3.918, 8.513, 23.323], [9.169, 8.517, 23.328], [7.204, 1.41, 14.265], [6.505, 6.764, 22.225], [9.172, 5.016, 23.329], [2.624, 6.769, 23.693], [3.924, 1.514, 23.325], [3.796, 4.791, 19.094], [0.297, 5.018, 19.502], [6.507, 10.265, 22.225], [0.14, 8.519, 21.938], [1.098, 3.217, 20.123], [4.034, 1.403, 18.959], [5.316, 1.262, 15.106], [3.382, 3.09, 16.736], [9.172, 1.519, 23.329], [10.246, 8.357, 19.579], [0.142, 1.523, 21.938], [2.67, 5.014, 21.74], [1.254, 6.768, 22.222], [3.469, 9.875, 16.432], [9.279, 6.385, 19.649], [0.14, 5.018, 21.936], [9.399, 9.898, 16.345], [4.56, 9.155, 13.753], [7.312, 5.524, 17.613], [7.802, 8.476, 12.437], [9.462, 4.272, 15.968], [3.004, 0.873, 13.632], [3.777, 6.631, 19.995], [9.828, 6.541, 16.528], [8.555, 4.573, 13.992], [8.77, 1.619, 15.496], [6.564, 3.317, 20.038], [2.89, 6.1, 15.992], [6.08, 10.338, 17.565], [0.896, 2.636, 15.489]]}, "structure_after_r2SCAN": {"cell_angstrom": [10.5, 10.5, 29.0], "elements": "O O O O O Si Si Si Si O Si Si O O O O O O O O Si Si O O Si Si O O O O Si O O Si Si O O Si O O Si Si Si Si O Si O O O O O O Si Si O O O Si O O O O O Si O O O O O Si O O Hf O Hf Hf Hf Hf O O O O O O O O O O O Hf O O O O O O O O O O O O O O Hf Hf Hf O O O O O Hf Hf Hf O O O O O Hf Hf Hf Hf Hf Hf O Hf O Hf Hf O O O O O Hf Hf O O Hf O O O Tl O O Tl O Tl Lu Tl Lu O O Tl O Tl", "tags": "01101001111001001110010101100011110000111111101110000111000000000011100122111121112121122122212112121221121221212121121212212222112211112122211211111111111111", "positions_angstrom": [[1.5, 6.109, 8.58], [0.203, 2.37, 11.285], [0.794, 10.266, 11.472], [9.453, 1.032, 5.254], [0.252, 7.666, 12.017], [4.208, 8.184, 6.259], [9.647, 2.476, 6.048], [6.431, 6.255, 16.156], [1.21, 8.711, 11.221], [4.548, 10.104, 11.192], [6.782, 4.368, 9.409], [3.072, 6.487, 8.447], [7.533, 4.379, 7.95], [0.106, 3.795, 13.438], [8.498, 3.562, 5.635], [2.8, 2.696, 7.573], [1.926, 1.32, 9.702], [0.655, 5.087, 11.299], [5.246, 7.595, 11.698], [9.347, 2.106, 7.612], [7.524, 4.675, 6.363], [10.058, 6.268, 11.455], [7.769, 8.031, 7.692], [2.483, 3.377, 11.976], [6.704, 9.218, 7.722], [0.292, 7.124, 8.888], [7.486, 6.24, 14.926], [3.265, 4.152, 5.488], [8.193, 6.123, 5.979], [9.105, 8.671, 5.452], [0.868, 3.654, 12.024], [5.106, 2.58, 12.0], [9.622, 0.622, 9.675], [6.531, 2.529, 11.039], [9.963, 10.041, 5.765], [0.976, 9.902, 5.245], [5.645, 8.907, 6.537], [2.952, 1.328, 8.437], [6.578, 1.003, 10.376], [3.937, 3.71, 14.021], [4.954, 6.257, 10.795], [4.243, 8.813, 12.138], [0.504, 1.031, 10.454], [4.02, 3.709, 12.415], [9.652, 6.596, 9.909], [2.338, 2.895, 6.016], [7.686, 3.748, 10.642], [3.657, 6.634, 9.93], [6.218, 5.861, 9.86], [3.351, 7.867, 7.612], [0.69, 3.065, 5.884], [9.98, 10.101, 7.387], [4.397, 5.188, 6.126], [5.375, 0.074, 9.863], [5.951, 9.218, 9.167], [4.541, 5.13, 11.864], [5.934, 4.643, 5.923], [2.359, 10.478, 5.861], [3.961, 5.355, 7.695], [3.424, 9.337, 5.439], [2.252, 0.192, 7.493], [2.692, 1.472, 5.266], [4.458, 0.77, 8.701], [8.807, 7.499, 6.585], [10.143, 7.243, 7.448], [4.354, 6.725, 5.512], [1.013, 8.408, 9.629], [8.83, 5.992, 12.42], [5.638, 3.255, 9.641], [9.003, 0.622, 8.169], [7.481, 0.161, 7.739], [2.679, 8.476, 11.858], [3.712, 5.008, 23.163], [4.862, 3.257, 23.587], [6.336, 8.708, 18.655], [5.834, 1.494, 18.954], [8.199, 2.975, 16.836], [10.262, 1.535, 19.354], [10.112, 3.267, 23.591], [0.023, 10.227, 20.066], [6.071, 6.77, 19.807], [8.961, 3.868, 18.791], [2.42, 3.265, 23.538], [5.105, 5.352, 15.924], [5.183, 5.008, 21.774], [7.065, 9.914, 14.609], [8.817, 1.407, 18.054], [5.182, 8.51, 21.771], [10.109, 10.266, 23.586], [4.971, 3.297, 15.67], [7.667, 10.264, 23.537], [7.709, 8.514, 21.58], [5.183, 1.511, 21.768], [7.51, 2.13, 12.433], [2.418, 10.262, 23.534], [6.918, 3.373, 14.917], [6.228, 2.645, 17.311], [2.462, 1.517, 21.579], [5.998, 7.809, 16.606], [2.46, 8.515, 21.574], [1.13, 4.528, 17.753], [4.86, 10.26, 23.584], [4.857, 6.758, 23.586], [1.152, 6.755, 19.906], [5.298, 9.703, 15.574], [1.048, 10.266, 22.061], [2.726, 10.018, 18.079], [7.711, 5.012, 21.582], [10.108, 6.763, 23.587], [1.357, 1.28, 18.231], [7.666, 6.767, 23.537], [4.01, 8.555, 18.793], [6.301, 3.261, 22.062], [7.376, 5.119, 19.406], [1.051, 3.267, 22.063], [1.063, 8.849, 18.114], [6.278, 10.265, 19.937], [7.712, 1.516, 21.58], [8.356, 8.717, 18.49], [7.67, 3.264, 23.538], [2.641, 3.184, 18.457], [3.71, 8.51, 23.16], [8.96, 8.513, 23.165], [7.1, 1.391, 14.169], [6.297, 6.76, 22.062], [8.964, 5.013, 23.166], [2.416, 6.765, 23.53], [3.716, 1.51, 23.162], [3.584, 4.836, 18.947], [0.117, 5.007, 19.332], [6.299, 10.262, 22.061], [-0.068, 8.515, 21.775], [0.924, 3.217, 19.972], [3.892, 1.416, 18.812], [5.207, 1.251, 14.998], [3.249, 3.144, 16.626], [8.964, 1.516, 23.166], [10.113, 8.351, 19.391], [-0.066, 1.519, 21.775], [2.461, 5.01, 21.577], [1.046, 6.764, 22.058], [3.336, 9.945, 16.281], [9.097, 6.376, 19.498], [-0.068, 5.014, 21.773], [9.414, 9.915, 16.174], [4.479, 9.128, 13.704], [7.178, 5.516, 17.447], [7.78, 8.396, 12.489], [9.361, 4.248, 15.838], [2.848, 0.802, 13.644], [3.583, 6.69, 19.833], [9.606, 6.535, 16.39], [8.498, 4.463, 13.841], [8.648, 1.609, 15.39], [6.379, 3.318, 19.894], [2.65, 5.882, 15.88], [5.949, 10.335, 17.453], [0.749, 2.542, 15.431]]}, "run_times": ["melt and quench of 2 cells with the learned potential PET-MAD, 64 runs (158 atoms): 1,978 to 5,809 s each on 4 vCPUs (AMD EPYC, Intel Xeon).", "r²SCAN relaxation, 126 runs (158 atoms): 113 to 1,008 s each on 16 vCPUs (AMD EPYC, Intel Xeon).", "HSE06 single point, 3 runs (158 atoms): 393 to 486 s each on 16 vCPUs (AMD EPYC)."]}